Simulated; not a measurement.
{"formula": "Zr6AlTe2", "space_group": "P-62m", "property": "orbital make-up of the electronic states", "method": {"name": "r²SCAN, with Löwdin's projections of the states", "program": "our DFT code", "known_error": "In our tests on 61 crystals, our DFT code and VASP agreed within 0.05 eV on a centre and 1 point on a share nine times in ten, but another choice of orbitals often changes a share by 10 to 60% of itself, and typically moves a centre by 0.1 eV, or by 0.3 for an early metal's d and 0.7 for a metal's p."}, "notes": ["Our DFT code projects the states on free atoms' orbitals, made orthogonal by Löwdin's method, and our own script averages over energy, so counts and shares are approximate.", "A shell's centre is the mean energy of the middle 80% of its filled states, over all its element's atoms, and its marks are the means around their 10% and 90% points. Its count includes its share of the bonds, so a formally empty shell has one too.", "Energies are from the Fermi level, and states are counted down to −17 eV. A shell may have gaps between its marks, so its centre is a mean and needn't be a level. Weight in a distant band can pull a mark far out, and the centre too.", "Densities of states are of both spins, and are converged to about 5%, except beside narrow peaks and in dips. Those at the Fermi level are averaged over about 0.1 eV, so beside a steep edge they take in its tail.", "The rest of the states lies in shells that aren't named, such as most elements' outer s, or in no orbital, as between the atoms. Most metals' empty p shells aren't projected on, so their neighbours' counts and shares take in part of that weight.", "These states are calculated without spin–orbit coupling, which would split Te 5p."], "values": {"filled_shells": {"Zr 4d": {"electrons_per_atom": 3.2, "centre_eV": -1.98, "lower_mark_eV": -5.5, "upper_mark_eV": -0.6}, "Al 3p": {"electrons_per_atom": 2.4, "centre_eV": -2.33, "lower_mark_eV": -3.6, "upper_mark_eV": -1.2}, "Te 5s": {"electrons_per_atom": 1.6, "centre_eV": -13.37, "lower_mark_eV": -13.7, "upper_mark_eV": -12.4}, "Te 5p": {"electrons_per_atom": 4.2, "centre_eV": -5.32, "lower_mark_eV": -6.4, "upper_mark_eV": -3.5}}, "states_at_the_fermi_level_per_eV_per_atom": 0.76, "mean_states_per_eV_per_atom_in_ranges_from_the_fermi_level": {"−1.5 to 0 eV": 0.81, "−0.3 to 0 eV": 0.44, "0 to 0.3 eV": 1.05, "0 to 1.5 eV": 0.84}, "shares_at_the_fermi_level_percent": {"Zr 4d": 87, "Te 5p": 2, "Al 3p": 2, "the rest": 9}, "states_at_the_fermi_level_per_eV_per_atom_of_its_element": {"Zr 4d": 0.99, "Al 3p": 0.13, "Te 5s": 0.012, "Te 5p": 0.072}}, "structure": {"cell": {"a": 7.597, "c": 3.984}, "sites": [["Zr", "3f", 0.4066, 0, 0], ["Zr", "3g", 0.7559, 0, 0.5], ["Al", "1a", 0, 0, 0], ["Te", "2d", "1/3", "2/3", 0.5]], "relaxed_in": "r²SCAN", "starting_structure": "a calculated one from the Alexandria database"}, "ground_state": {"method": "r²SCAN", "program": "our DFT code", "energy_above_hull_meV_per_atom": 5, "magnetic_order": "none"}, "notes_on_the_results": {"notes": ["Within 1.5 eV of the Fermi level the density of states, per eV and atom and averaged over about 0.1 eV, is highest (1.85) at −1.25 eV. It stays above half of that from −1.78 to −0.98 eV, which reaches beyond those 1.5 eV. Within 1.5 eV of the Fermi level it is lowest (0.30) at −0.55 eV."]}, "run_times": {"this_property": ["Our DFT code, r²SCAN single point with density of states (9 atoms, 324 k-points, 1,700-point k-mesh for the density of states): 21 s on 16 vCPUs (AMD EPYC)."]}}